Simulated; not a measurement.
{"formula": "NiSnTeO6", "space_group": "P-31c", "property": "surface energy and band edges", "of": {"face": "(0 0 0 1)", "termination": "half a plane of Sn, with 3 O at 1.15 Å beneath it as cut"}, "method": {"name": "r²SCAN+U (U = 2.4 eV on Ni) on a slab, with HSE06 for the band edges that are marked so", "program": "dft", "known_error": "Magnets with a gap are untested, and on ten faces of other crystals ionisation energies were on average 0.8 eV too low in r²SCAN and 0.4 eV off in HSE06, and up to 1.7 and 1.1 too low. No slab in those tests had a U."}, "notes": ["The slab was started in the crystal's magnetic order, and no other was tried at the face.", "The band edges are the crystal's own, and leave out the face's states in the gap.", "The moments are sizes, for each element's outermost atoms, however deep those lie. Each is within a sphere whose radius is about 0.4 of its atom's shortest bond, so a change in that bond at the face changes the value by that alone.", "The cut leaves half of one plane on each side, and a face that ends in a whole plane can have very different values.", "The cut breaks 13.5 Sn–O (2.09 Å) bonds per nm², for the two new faces together.", "With a U, the d or f electrons at a face may have several states, and no other was sought.", "The slab is bare and stoichiometric. A learned potential (PET-OMat) chose its cut and starting positions, from which r²SCAN+U relaxed it, with its middle held. A reconstruction may have been missed.", "The values leave out spin–orbit coupling.", "The remaining notes are on the crystal's structure and ground state.", "In our tests on oxides of divalent Mn or Ni, the gap in r²SCAN with a U was mostly too narrow, by up to 1.8 eV.", "r²SCAN+U can choose the wrong magnetic order, or give one to a crystal that really has none."], "values": {"surface_energy_J_per_m2": 1.6, "ionisation_energy_eV": 7.22, "electron_affinity_eV": 5.84, "ionisation_energy_hse06_eV": 7.97, "electron_affinity_hse06_eV": 5.65, "gap_at_face_eV": 0.71, "filled_surface_states_above_valence_top_eV": 0.48, "empty_surface_states_below_conduction_bottom_eV": 0.21, "tensile_surface_stress_averaged_over_directions_N_per_m": 0.6, "outer_atoms_move_out_from_slab_middle_A": {"Sn": 0.01}, "moment_within_spheres_of_topmost_atoms_μB": {"Ni": 1.06}, "their_moment_within_spheres_in_the_crystal_μB": {"Ni": 1.69}}, "structure": {"cell": {"a": 5.073, "c": 8.894}, "sites": [["Ni", "2c", "1/3", "2/3", 0.25], ["Sn", "2b", 0, 0, 0], ["Te", "2d", "2/3", "1/3", 0.25], ["O", "12i", 0.0173, 0.3512, 0.6296]], "relaxed_in": "r²SCAN+U (U = 2.4 eV on Ni)", "starting_structure": "a calculated one from the Alexandria database", "slab": {"atoms": 108, "thickness_A": 26.7, "surface_cell": {"a": 5.07, "b": 8.79, "gamma": 90.0}}}, "ground_state": {"method": "r²SCAN+U", "program": "dft", "energy_above_hull_meV_per_atom": 40, "magnetic_order": "antiferromagnetic"}, "notes_on_the_results": {"notes": ["Another cut of this face gives 1.6 J/m², as the mean of its two sides.", "Another cut of this face gives 1.85 J/m².", "The remaining notes are on the crystal's structure and ground state.", "The crystal lies 40 meV per atom above another structure of this formula, one built by analogy with a form of NiPtTeO₆, in space group P4_2nm."]}, "run_times": {"this_property": ["The learned potential PET-OMat, first guess at the structure, which DFT may not use (18 atoms): 11 s on 4 vCPUs (AMD EPYC).", "The learned potential PET-OMat, screening and relaxations of candidate slabs, 4 runs: from 86 s (at most 96 atoms, 1 face) to 6.5 min (at most 96 atoms, 11 faces) on 16 vCPUs (AMD EPYC), summing to 14 min.", "r²SCAN+U relaxation in a fixed cell (72 atoms, 8 k-points, spin-polarised, cell with vacuum, 6 steps): 91 s on 16 vCPUs (AMD EPYC).", "r²SCAN+U relaxation in a fixed cell (54 atoms, 8 k-points, spin-polarised, cell with vacuum, 5 steps): 6 s on one H100 GPU.", "r²SCAN+U single point, 2 runs (spin-polarised, cell with vacuum): 6 s (54 atoms, 24 k-points) and 8 s (72 atoms, 18 k-points) on one H100 GPU.", "r²SCAN+U single point, 2 runs (18 atoms, spin-polarised): 1.8 min (198 k-points) and 1.9 min (192 k-points) on 4 vCPUs (Intel Xeon 6975P-C).", "r²SCAN+U relaxation in a fixed cell, 8 runs (spin-polarised, cell with vacuum): from 30 s (36 atoms, 16 k-points, 7 steps) to 6.0 min (108 atoms, 15 k-points, 8 steps) on 16 vCPUs (AMD EPYC), summing to 23 min.", "r²SCAN+U single point, 14 runs (spin-polarised): from 15 s (36 atoms, 16 k-points, cell with vacuum) to 6.1 min (108 atoms, 24 k-points, cell with vacuum) on 16 vCPUs (AMD EPYC), summing to 30 min.", "r²SCAN+U single point, 2 runs (spin-polarised): 16 s (18 atoms, 48 k-points) and 41 s (36 atoms, 9 k-points, cell with vacuum) on 4 vCPUs (AMD EPYC).", "r²SCAN+U single point with band energies, 5 runs (spin-polarised, cell with vacuum): from 57 s (54 atoms, 16 k-points, bands at 14 k-points) to 12 min (108 atoms, 24 k-points, bands at 29 k-points) on 16 vCPUs (AMD EPYC), summing to 35 min.", "r²SCAN+U single point with band energies (18 atoms, 48 k-points, bands at 1 k-point, spin-polarised): 18 s on 4 vCPUs (AMD EPYC).", "HSE06 single point (18 atoms, 48 k-points, spin-polarised): 39 s on 16 vCPUs (AMD EPYC).", "HSE06 single point, 5 runs (spin-polarised, cell with vacuum): from 1.9 min (36 atoms, 9 k-points) to 16 min (72 atoms, 8 k-points) on 16 vCPUs (AMD EPYC), summing to 43 min.", "Together these used 39 vCPU-hours and 19 s of an H100.", "These runs were for 5 cuts of its faces together."]}}